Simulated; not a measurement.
{"formula": "BaBe2(BO3)2", "space_group": "Fddd", "property": "infrared spectrum", "method": {"name": "r²SCAN, from the harmonic vibrations at Γ and the Born charges", "program": "dft", "known_error": "In our tests of r²SCAN on 200 measured infrared and Raman lines of 41 crystals, half of the frequencies were within 1.6% and nine in ten within 7%, soft ones worst, but no intensity was compared with a measurement."}, "notes": ["By symmetry, the optical modes are 6Ag + 9B1g + 8B2g + 10B3g, seen in Raman spectra alone; 8B1u + 7B2u + 9B3u, seen in infrared spectra alone; and 6Au, seen in neither.", "Only a few kinds of bond are examined in naming a mode's motion, so it may also stretch others.", "The lines are at their harmonic, transverse frequencies. Stability away from Γ wasn't calculated. Intensities are areas, averaged over directions and for a mole of the formula as it's written. A relative one has the largest as 100, and is null where symmetry forbids the line. Brackets give the direction of the field that is absorbed. Only the main shares of the kinetic energy are given.", "The remaining notes are on the crystal's structure and ground state.", "The gap in r²SCAN is typically 20 to 30% too narrow, by our tests."], "caution": "Some of these results are doubtful; see the notes after them.", "values": {"infrared_active_lines": 24, "strongest_line_cm-1": 1275, "its_intensity_km_per_mol": 2255, "total_intensity_km_per_mol": 9128, "highest_polar_longitudinal_frequency_cm-1": 1459, "lines": [{"frequency_cm-1": 60, "symmetry": "B3g", "relative_intensity": null, "raman_active": true, "kinetic_energy": "Ba 71%, O 26%"}, {"frequency_cm-1": 63, "symmetry": "B3u (∥ a)", "relative_intensity": 2, "raman_active": false, "kinetic_energy": "O 60%, Ba 29%"}, {"frequency_cm-1": 88, "symmetry": "B2g", "relative_intensity": null, "raman_active": true, "kinetic_energy": "Ba 100%"}, {"frequency_cm-1": 100, "symmetry": "B1g", "relative_intensity": null, "raman_active": true, "kinetic_energy": "Ba 82%, O 16%"}, {"frequency_cm-1": 108, "symmetry": "B3g", "relative_intensity": null, "raman_active": true, "kinetic_energy": "O 68%, Ba 22%", "motion": "turns BO₃ groups"}, {"frequency_cm-1": 110, "symmetry": "B2u (∥ b)", "relative_intensity": 6, "raman_active": false, "kinetic_energy": "Ba 50%, O 37%"}, {"frequency_cm-1": 128, "symmetry": "B1u (∥ c)", "relative_intensity": 4, "raman_active": false, "kinetic_energy": "Ba 49%, O 36%"}, {"frequency_cm-1": 132, "symmetry": "B1g", "relative_intensity": null, "raman_active": true, "kinetic_energy": "O 78%, Ba 16%", "motion": "turns BO₃ groups"}, {"frequency_cm-1": 163, "symmetry": "B3u (∥ a)", "relative_intensity": 4, "raman_active": false, "kinetic_energy": "O 70%, Ba 20%"}, {"frequency_cm-1": 167, "symmetry": "B3g", "relative_intensity": null, "raman_active": true, "kinetic_energy": "O 79%"}, {"frequency_cm-1": 172, "symmetry": "B2u (∥ b)", "relative_intensity": 0, "raman_active": false, "kinetic_energy": "O 92%", "motion": "turns BO₃ groups"}, {"frequency_cm-1": 199, "symmetry": "B1g", "relative_intensity": null, "raman_active": true, "kinetic_energy": "O 87%", "motion": "turns BO₃ groups"}, {"frequency_cm-1": 203, "symmetry": "B2g", "relative_intensity": null, "raman_active": true, "kinetic_energy": "O 92%", "motion": "turns BO₃ groups"}, {"frequency_cm-1": 222, "symmetry": "B1u (∥ c)", "relative_intensity": 0, "raman_active": false, "kinetic_energy": "O 96%", "motion": "turns BO₃ groups"}, {"frequency_cm-1": 230, "symmetry": "B3g", "relative_intensity": null, "raman_active": true, "kinetic_energy": "O 78%"}, {"frequency_cm-1": 264, "symmetry": "B2g", "relative_intensity": null, "raman_active": true, "kinetic_energy": "O 81%, B 17%", "motion": "shifts BO₃ groups"}, {"frequency_cm-1": 280, "symmetry": "B1u (∥ c)", "relative_intensity": 4, "raman_active": false, "kinetic_energy": "O 89%", "motion": "turns BO₃ groups"}, {"frequency_cm-1": 303, "symmetry": "Ag", "relative_intensity": null, "raman_active": true, "kinetic_energy": "O 90%", "motion": "shifts BO₃ groups"}, {"frequency_cm-1": 321, "symmetry": "Au", "relative_intensity": null, "raman_active": false, "kinetic_energy": "O 87%", "motion": "shifts BO₃ groups"}, {"frequency_cm-1": 339, "symmetry": "B1g", "relative_intensity": null, "raman_active": true, "kinetic_energy": "O 74%, B 19%", "motion": "shifts BO₃ groups"}, {"frequency_cm-1": 346, "symmetry": "B3u (∥ a)", "relative_intensity": 0, "raman_active": false, "kinetic_energy": "O 92%", "motion": "turns BO₃ groups"}, {"frequency_cm-1": 379, "symmetry": "B3g", "relative_intensity": null, "raman_active": true, "kinetic_energy": "O 81%, B 16%", "motion": "shifts BO₃ groups"}, {"frequency_cm-1": 431, "symmetry": "B3u (∥ a)", "relative_intensity": 0, "raman_active": false, "kinetic_energy": "O 80%, B 15%"}, {"frequency_cm-1": 432, "symmetry": "B1u (∥ c)", "relative_intensity": 0, "raman_active": false, "kinetic_energy": "O 85%", "motion": "turns BO₃ groups"}, {"frequency_cm-1": 435, "symmetry": "Au", "relative_intensity": null, "raman_active": false, "kinetic_energy": "O 98%", "motion": "turns BO₃ groups"}, {"frequency_cm-1": 449, "symmetry": "Ag", "relative_intensity": null, "raman_active": true, "kinetic_energy": "O 93%", "motion": "turns BO₃ groups"}, {"frequency_cm-1": 453, "symmetry": "B1g", "relative_intensity": null, "raman_active": true, "kinetic_energy": "O 69%, B 20%"}, {"frequency_cm-1": 477, "symmetry": "B2g", "relative_intensity": null, "raman_active": true, "kinetic_energy": "Be 48%, O 46%"}, {"frequency_cm-1": 502, "symmetry": "B3u (∥ a)", "relative_intensity": 2, "raman_active": false, "kinetic_energy": "Be 75%, O 22%"}, {"frequency_cm-1": 542, "symmetry": "B2u (∥ b)", "relative_intensity": 21, "raman_active": false, "kinetic_energy": "O 56%, Be 41%"}, {"frequency_cm-1": 568, "symmetry": "B3g", "relative_intensity": null, "raman_active": true, "kinetic_energy": "Be 86%", "motion": "stretches Be–O"}, {"frequency_cm-1": 581, "symmetry": "B1g", "relative_intensity": null, "raman_active": true, "kinetic_energy": "O 78%, Be 17%"}, {"frequency_cm-1": 615, "symmetry": "Ag", "relative_intensity": null, "raman_active": true, "kinetic_energy": "O 55%, Be 34%", "motion": "bends BO₃ groups"}, {"frequency_cm-1": 637, "symmetry": "B3u (∥ a)", "relative_intensity": 1, "raman_active": false, "kinetic_energy": "O 79%, Be 17%", "motion": "bends BO₃ groups"}, {"frequency_cm-1": 672, "symmetry": "B1u (∥ c)", "relative_intensity": 0, "raman_active": false, "kinetic_energy": "O 77%, B 17%", "motion": "bends BO₃ groups"}, {"frequency_cm-1": 675, "symmetry": "B3g", "relative_intensity": null, "raman_active": true, "kinetic_energy": "O 86%", "motion": "bends BO₃ groups"}, {"frequency_cm-1": 693, "symmetry": "Au", "relative_intensity": null, "raman_active": false, "kinetic_energy": "O 70%, Be 15%", "motion": "bends BO₃ groups"}, {"frequency_cm-1": 695, "symmetry": "B2g", "relative_intensity": null, "raman_active": true, "kinetic_energy": "Be 71%, O 27%"}, {"frequency_cm-1": 706, "symmetry": "B3u (∥ a)", "relative_intensity": 0, "raman_active": false, "kinetic_energy": "B 75%", "motion": "bends BO₃ groups"}, {"frequency_cm-1": 706, "symmetry": "B2u (∥ b)", "relative_intensity": 24, "raman_active": false, "kinetic_energy": "Be 63%, O 32%", "motion": "stretches Be–O"}, {"frequency_cm-1": 713, "symmetry": "B3g", "relative_intensity": null, "raman_active": true, "kinetic_energy": "B 72%, O 18%", "motion": "bends BO₃ groups"}, {"frequency_cm-1": 734, "symmetry": "B1u (∥ c)", "relative_intensity": 68, "raman_active": false, "kinetic_energy": "Be 73%, O 26%", "motion": "stretches Be–O"}, {"frequency_cm-1": 770, "symmetry": "B1g", "relative_intensity": null, "raman_active": true, "kinetic_energy": "B 57%, O 30%", "motion": "bends BO₃ groups"}, {"frequency_cm-1": 780, "symmetry": "B1u (∥ c)", "relative_intensity": 7, "raman_active": false, "kinetic_energy": "B 68%, O 31%", "motion": "bends BO₃ groups"}, {"frequency_cm-1": 792, "symmetry": "B2u (∥ b)", "relative_intensity": 0, "raman_active": false, "kinetic_energy": "Be 57%, O 42%", "motion": "stretches Be–O"}, {"frequency_cm-1": 800, "symmetry": "B1g", "relative_intensity": null, "raman_active": true, "kinetic_energy": "O 43%, Be 42%, B 15%", "motion": "stretches Be–O"}, {"frequency_cm-1": 802, "symmetry": "Au", "relative_intensity": null, "raman_active": false, "kinetic_energy": "Be 61%, O 32%"}, {"frequency_cm-1": 825, "symmetry": "B3u (∥ a)", "relative_intensity": 59, "raman_active": false, "kinetic_energy": "Be 69%, O 24%", "motion": "stretches Be–O"}, {"frequency_cm-1": 829, "symmetry": "B2g", "relative_intensity": null, "raman_active": true, "kinetic_energy": "Be 54%, O 45%", "motion": "stretches Be–O"}, {"frequency_cm-1": 830, "symmetry": "B3g", "relative_intensity": null, "raman_active": true, "kinetic_energy": "Be 68%, O 26%", "motion": "stretches Be–O"}, {"frequency_cm-1": 852, "symmetry": "Ag", "relative_intensity": null, "raman_active": true, "kinetic_energy": "Be 63%, O 35%", "motion": "stretches Be–O"}, {"frequency_cm-1": 1024, "symmetry": "B2g", "relative_intensity": null, "raman_active": true, "kinetic_energy": "O 84%, Be 15%", "motion": "stretches B–O symmetrically"}, {"frequency_cm-1": 1025, "symmetry": "B2u (∥ b)", "relative_intensity": 6, "raman_active": false, "kinetic_energy": "O 83%, Be 17%", "motion": "stretches B–O symmetrically"}, {"frequency_cm-1": 1031, "symmetry": "Ag", "relative_intensity": null, "raman_active": true, "kinetic_energy": "O 96%", "motion": "stretches B–O symmetrically"}, {"frequency_cm-1": 1077, "symmetry": "Au", "relative_intensity": null, "raman_active": false, "kinetic_energy": "O 78%, Be 22%", "motion": "stretches B–O symmetrically"}, {"frequency_cm-1": 1275, "symmetry": "B2u (∥ b)", "relative_intensity": 100, "raman_active": false, "kinetic_energy": "B 76%, O 24%", "motion": "stretches B–O antisymmetrically"}, {"frequency_cm-1": 1304, "symmetry": "B3g", "relative_intensity": null, "raman_active": true, "kinetic_energy": "B 73%, O 26%", "motion": "stretches B–O antisymmetrically"}, {"frequency_cm-1": 1304, "symmetry": "B2g", "relative_intensity": null, "raman_active": true, "kinetic_energy": "B 73%, O 25%", "motion": "stretches B–O antisymmetrically"}, {"frequency_cm-1": 1310, "symmetry": "B3u (∥ a)", "relative_intensity": 4, "raman_active": false, "kinetic_energy": "B 73%, O 26%", "motion": "stretches B–O antisymmetrically"}, {"frequency_cm-1": 1311, "symmetry": "Ag", "relative_intensity": null, "raman_active": true, "kinetic_energy": "B 66%, O 32%", "motion": "stretches B–O antisymmetrically"}, {"frequency_cm-1": 1331, "symmetry": "B1u (∥ c)", "relative_intensity": 91, "raman_active": false, "kinetic_energy": "B 73%, O 26%", "motion": "stretches B–O antisymmetrically"}, {"frequency_cm-1": 1380, "symmetry": "B1g", "relative_intensity": null, "raman_active": true, "kinetic_energy": "B 73%, O 26%", "motion": "stretches B–O antisymmetrically"}, {"frequency_cm-1": 1399, "symmetry": "Au", "relative_intensity": null, "raman_active": false, "kinetic_energy": "B 64%, O 35%", "motion": "stretches B–O antisymmetrically"}]}, "structure": {"origin_choice": 2, "cell": {"a": 6.289, "b": 11.735, "c": 12.999}, "sites": [["Ba", "8a", 0.125, 0.125, 0.125], ["Be", "16g", 0.125, 0.125, 0.5326], ["B", "16f", 0.125, 0.4102, 0.125], ["O", "16f", 0.125, 0.5273, 0.125], ["O", "32h", 0.0819, 0.3521, 0.0361]], "relaxed_in": "r²SCAN", "starting_structure": "a measured one from the Crystallography Open Database"}, "ground_state": {"method": "r²SCAN", "program": "dft", "energy_above_hull_meV_per_atom": 0, "magnetic_order": "none"}, "notes_on_the_results": {"notes": ["The second strongest line, at 1331 cm⁻¹, is 91% as strong as the strongest, so a small error could make them change places.", "The Born charges, as means over directions and each element's atoms, are 2.70 for Ba, 1.89 for Be, 2.08 for B and −1.77 for O. A line's dipole needn't follow from the mean Born charges, since their principal values run from 0.71 to 2.78 for B and from −2.66 to −1.03 for O."]}, "run_times": {"this_property": ["r²SCAN DFPT Γ-point phonons, permittivity and Born charges with their ground state (22 atoms, 45 k-points, further k-points of its own for the field's response): 23 s on 16 vCPUs (AMD EPYC)."]}}